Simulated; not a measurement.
{"formula": "La6CrGe2Se14", "space_group": "P1", "property": "band gap", "method": {"name": "HSE06, without phonons or spin–orbit coupling", "program": "dft", "known_error": "In our tests on 44 magnetic insulators of 3d metals, HSE06 missed the measured gap, mostly an edge of absorption, by 0.7 eV on average, and was usually too wide."}, "notes": ["The least direct gap is taken within one spin.", "HSE06's band edges were sought on its k-mesh, at points where the ground state's bands lie at or near their edges, and where its own levels pointed to a narrower gap. So a place that symmetry doesn't fix is usually taken from those bands, and is only rough.", "HSE06 can open a false gap in a magnetic chalcogenide, pnictide or intermetallic compound of V, Cr, Fe, Co or Ni that is really a metal, or make a real gap far too wide: in one of our tests three times the measured one.", "Coordinates of k are in the reciprocal axes of the conventional cell.", "The remaining notes are on the crystal's structure and ground state.", "r²SCAN+rVV10 can choose the wrong magnetic order, or give one to a crystal that really has none."], "caution": "The crystal's structure or ground state is in some doubt; see the notes after the results.", "values": {"band_gap_eV": 1.54, "gap_type": "indirect", "valence_top_at": "zone-boundary point k = (0, 0.5, 0)", "conduction_bottom_at": "near k = (0.33, 0, 0)", "least_direct_gap_eV": 1.62, "least_direct_gap_at": "near k = (0.33, 0, 0)"}, "structure": {"cell": {"a": 6.095, "b": 10.625, "c": 10.753, "alpha": 119.24, "beta": 90.44, "gamma": 90.03}, "sites": [["La", "1a", 0, 0, 0], ["La", "1a", 0.0016, 0.4183, 0.507], ["La", "1a", 0.0048, 0.9001, 0.4129], ["La", "1a", 0.4967, 0.1276, 0.7677], ["La", "1a", 0.4983, 0.6458, 0.8637], ["La", "1a", 0.5013, 0.5423, 0.2745], ["Cr", "1a", 0.7329, 0.7721, 0.636], ["Ge", "1a", 0.0817, 0.4421, 0.9703], ["Ge", "1a", 0.5885, 0.1033, 0.3047], ["Se", "1a", 0.2081, 0.1075, 0.3083], ["Se", "1a", 0.2303, 0.3564, 0.7391], ["Se", "1a", 0.2334, 0.6757, 0.1146], ["Se", "1a", 0.2346, 0.289, 0.0501], ["Se", "1a", 0.4844, 0.9394, 0.8988], ["Se", "1a", 0.5012, 0.8567, 0.4837], ["Se", "1a", 0.5027, 0.5334, 0.5502], ["Se", "1a", 0.7018, 0.4376, 0.9669], ["Se", "1a", 0.737, 0.87, 0.161], ["Se", "1a", 0.7391, 0.1896, 0.5359], ["Se", "1a", 0.7387, 0.2538, 0.2214], ["Se", "1a", 0.9658, 0.0102, 0.7275], ["Se", "1a", 0.9659, 0.6852, 0.7875], ["Se", "1a", 0.9828, 0.6067, 0.3754]], "relaxed_in": "r²SCAN+rVV10", "starting_structure": "a guess, made by putting other elements into another crystal's structure, and relaxing or resizing it with learned potentials"}, "ground_state": {"method": "r²SCAN+rVV10", "program": "dft", "energy_above_hull_meV_per_atom": 6, "band_gap_eV": 0.51, "magnetic_order": "ferromagnetic", "kind_of_order_is_decided_in_this_method": false}, "notes_on_the_results": {"notes": ["Both edges belong to the majority spin.", "The remaining notes are on the crystal's structure and ground state.", "The crystal's relaxation began in space group P3 with 23 atoms in the primitive cell, and didn't keep that symmetry.", "The magnetic order is undecided, since the lowest states are too close to rank with confidence."]}, "run_times": {"this_property": ["HSE06 single point with band energies (23 atoms, 12 k-points, bands at 9 k-points, spin-polarised): 2.6 min on 32 vCPUs (AMD EPYC)."]}}